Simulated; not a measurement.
{"formula": "Hf2TiAgC", "space_group": "P4/mmm", "property": "orbital make-up of the electronic states", "method": {"name": "r²SCAN, with Löwdin's projections of the states", "program": "our DFT code", "known_error": "In our tests on 61 crystals, our DFT code and VASP agreed within 0.05 eV on a centre and 1 point on a share nine times in ten, but another choice of orbitals often changes a share by 10 to 60% of itself, and typically moves a centre by 0.1 eV, or by 0.3 for an early metal's d and 0.7 for a metal's p."}, "notes": ["Our DFT code projects the states on free atoms' orbitals, made orthogonal by Löwdin's method, and our own script averages over energy, so counts and shares are approximate.", "A shell's centre is the mean energy of the middle 80% of its filled states, over all its element's atoms, and its marks are the means around their 10% and 90% points. Its count includes its share of the bonds, so a formally empty shell has one too.", "Energies are from the Fermi level, and states are counted down to −12 eV, or −17 for Hf 5d, Ti 3d and C 2p. A shell may have gaps between its marks, so its centre is a mean and needn't be a level. Weight in a distant band can pull a mark far out, and the centre too.", "Densities of states are of both spins, and are converged to about 5%, except beside narrow peaks and in dips. Those at the Fermi level are averaged over about 0.1 eV, so beside a steep edge they take in its tail.", "The rest of the states lies in shells that aren't named, such as most elements' outer s, or in no orbital, as between the atoms. Most metals' empty p shells aren't projected on, so their neighbours' counts and shares take in part of that weight.", "These states are calculated without spin–orbit coupling, which would split Hf 5d."], "values": {"filled_shells": {"Hf 5d": {"electrons_per_atom": 3.0, "centre_eV": -2.33, "lower_mark_eV": -6.5, "upper_mark_eV": -0.4}, "Ti 3d": {"electrons_per_atom": 2.8, "centre_eV": -1.79, "lower_mark_eV": -5.3, "upper_mark_eV": -0.4}, "Ag 4d": {"electrons_per_atom": 9.6, "centre_eV": -4.95, "lower_mark_eV": -5.3, "upper_mark_eV": -4.3}, "C 2p": {"electrons_per_atom": 3.4, "centre_eV": -3.65, "lower_mark_eV": -5.6, "upper_mark_eV": -2.0}}, "states_at_the_fermi_level_per_eV_per_atom": 0.4, "mean_states_per_eV_per_atom_in_ranges_from_the_fermi_level": {"−1.5 to 0 eV": 0.75, "−0.3 to 0 eV": 0.4, "0 to 0.3 eV": 0.45, "0 to 1.5 eV": 0.66}, "shares_at_the_fermi_level_percent": {"Hf 5d": 48, "Ti 3d": 38, "Ag 4d": 6, "C 2p": 3, "the rest": 5}, "states_at_the_fermi_level_per_eV_per_atom_of_its_element": {"Hf 5d": 0.48, "Ti 3d": 0.76, "Ag 4d": 0.12, "C 2p": 0.06}}, "structure": {"cell": {"a": 4.46, "c": 4.213}, "sites": [["Hf", "2e", 0, 0.5, 0.5], ["Ti", "1a", 0, 0, 0], ["Ag", "1c", 0.5, 0.5, 0], ["C", "1b", 0, 0, 0.5]], "relaxed_in": "r²SCAN", "starting_structure": "a calculated one from the Alexandria database"}, "ground_state": {"method": "r²SCAN", "program": "our DFT code", "energy_above_hull_meV_per_atom": 94, "magnetic_order": "none"}, "notes_on_the_results": {"notes": ["Within 1.5 eV of the Fermi level the density of states, per eV and atom and averaged over about 0.1 eV, is highest (1.37) at −0.90 eV. It stays above half of that from −1.18 to −0.38 eV. Within 1.5 eV of the Fermi level it is lowest (0.37) at −1.45 eV."]}, "run_times": {"this_property": ["Our DFT code, r²SCAN single point with density of states (5 atoms, 576 k-points, 3,600-point k-mesh for the density of states): 43 s on 4 vCPUs (Intel Xeon)."]}}